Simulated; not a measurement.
{"material": "Sb(0001) on Mo₂N(100) (anti-anatase structure)", "family": "metal films on conducting carbides and nitrides", "design": {"metal": "Sb(0001)", "substrate": "Mo2N(100)"}, "interface": "Sb(0001) on Mo₂N(100) (anti-anatase structure)", "metal_structure": "α-arsenic", "model": "A clean film on a clean face, at 0 K. It is strained to a common cell with at least six of its atoms to a layer, and never to a smaller one or a multiple of that, even where the two lattices match, so it usually meets the face at many different sites. The work of adhesion is the work to part them, or twice the metal's surface energy if that is less. The contact angle follows from it by the Young–Dupré equation.", "method": "r²SCAN+rVV10 with PAW at 450 eV, in the DFT code. The learned potential PET-MAD searched for the face's reconstruction and the film's placing, and DFT relaxed the lowest that it found, with the ceramic's lower half held and the film's outer layers rigid. There is no dipole correction. Each material's crystal and surface energy, and an insulator's band edges, were calculated once beforehand, and aren't among this design's timed runs.", "check_against_measurements": {"summary": "The work of adhesion was compared with published wetting, mostly read at second hand (Samsonov 1980, Xiao 1996, Nicholas 1998, Frage 2002, and others). Nearly all is of liquid drops, whose works were divided by 0.78, the median ratio of the liquids' measured tensions to the calculated surface energies. Only six pairs on these crystals were scored, too few for a verdict. Changes between Ag, Cu, Co and Ni on TiN were 0.89 J/m² off, against 1.68 for predicting none. The one change of substrate was 2.7 J/m² off, against a single doubtful angle for Co on ZrN, so the least change is supported only for a change of metal. On TiN and TiC, Ag, Cu, Co and Sn came out 0.5 to 1.2 J/m² too high. Pairs that reacted in the laboratory or were disputed were left out, though some are allowed here, such as Co on TiC. The angle was not scored, and the height is unchecked. Those six are all on the rock salt structure. Two that were found later, Cu on Mo₂C and Ag on Ti₂SnC, were missed by 0.1 and 0.2 J/m². The second was calculated to wet fully, so its value is just twice silver's surface energy. The other structures are unchecked, as are films of Sb, Bi and compounds.", "properties": {"work of adhesion": {"bar": "missed, with an error in a change of 1.30 J/m² where at most 0.45 was allowed, on 4 independent changes where 8 were needed", "least_change_taken_as_resolved": "1.5 J/m²"}}}, "known_limit": "The work to part is the strained film's, while the metal's surface energy is the unstrained one. The contact angle, the cap on the work of adhesion and any interface energy therefore mix the two, and may be biased where the strain changes the film's area by over 5%, as it does in this cell. The size of that bias wasn't calculated.", "warnings": ["To fit the cell, the film is strained by over 7% in one direction, far more than a thick film would hold. The work to part is that strained film's, while the metal's surface energy, which sets the contact angle and caps the work of adhesion, is the unstrained one."], "work_of_adhesion_J_per_m2": 0.6, "work_to_part_J_per_m2": 1.52, "work_to_part_before_sides_relax_J_per_m2": 2.05, "work_to_part_by_PET_MAD_J_per_m2": 0.99, "given_back_as_sides_relax_J_per_m2": {"film": 0.35, "ceramic": 0.17}, "contact_angle_degrees": 0, "metal_surface_energy_J_per_m2": 0.3, "ceramic_surface_energy_mean_of_both_faces_J_per_m2": 2.39, "first_layer_above_highest_ceramic_atom_angstrom": 2.37, "first_layer_to_nearest_ceramic_atom": {"Sb–Mo": {"least_angstrom": 2.71, "mean_angstrom": 2.83, "film_atoms": 9, "film_atoms_near_the_least": 9, "near_means_within_angstrom": 0.35}, "Sb–N": {"least_angstrom": 3.04, "mean_angstrom": 3.38, "film_atoms": 9, "film_atoms_near_the_least": 4, "near_means_within_angstrom": 0.35}}, "in_the_top_angstrom_of_a_cell_of_the_bare_face": "2 N and 4 Mo", "area_angstrom2": 134.3, "film_principal_strains": [-0.0016, -0.0786], "angle_as_laid_between_film_shortest_in_plane_bond_and_face_shortest_repeat_degrees": 0.0, "k_mesh": [6, 1, 1], "crystals": ["Mo₂N is indexed in I41/amd, with a = 4.248 Å, c = 7.903 Å, as DFT relaxed it. It started from the Crystallography Open Database's entry 1541975, which PET-MAD relaxed first.", "Sb is indexed in R-3m, with a = 4.328 Å, c = 11.344 Å, as DFT relaxed it. It started from the Crystallography Open Database's entry 9009655, which PET-MAD relaxed first."], "structure_relaxed_by_PET_MAD": {"cell_angstrom": [[4.248, 0.0, 0.0], [0.0, 31.614, 0.0], [0.0, 0.0, 29.532]], "elements": ["Mo", "Mo", "Mo", "Mo", "Mo", "Mo", "Mo", "Mo", "Mo", "Mo", "Mo", "Mo", "Mo", "Mo", "Mo", "Mo", "N", "N", "N", "N", "N", "N", "N", "N", "Mo", "Mo", "Mo", "Mo", "Mo", "Mo", "Mo", "Mo", "Mo", "Mo", "Mo", "Mo", "Mo", "Mo", "Mo", "Mo", "N", "N", "N", "N", "N", "N", "N", "N", "Mo", "Mo", "Mo", "Mo", "Mo", "Mo", "Mo", "Mo", "Mo", "Mo", "Mo", "Mo", "Mo", "Mo", "Mo", "Mo", "N", "N", "N", "N", "N", "N", "N", "N", "Mo", "Mo", "Mo", "Mo", "Mo", "Mo", "Mo", "Mo", "Mo", "Mo", "Mo", "Mo", "Mo", "Mo", "Mo", "Mo", "N", "N", "N", "N", "N", "N", "N", "N", "Sb", "Sb", "Sb", "Sb", "Sb", "Sb", "Sb", "Sb", "Sb", "Sb", "Sb", "Sb", "Sb", "Sb", "Sb", "Sb", "Sb", "Sb", "Sb", "Sb", "Sb", "Sb", "Sb", "Sb", "Sb", "Sb", "Sb", "Sb", "Sb", "Sb", "Sb", "Sb", "Sb", "Sb", "Sb", "Sb", "Sb", "Sb", "Sb", "Sb", "Sb", "Sb", "Sb", "Sb", "Sb", "Sb", "Sb", "Sb", "Sb", "Sb", "Sb", "Sb", "Sb", "Sb"], "positions_angstrom": [[2.125, 7.918, 5.732], [2.125, 15.821, 5.732], [2.125, 23.725, 5.732], [2.125, 0.014, 5.732], [2.125, 4.14, 5.71], [2.125, 12.043, 5.71], [2.125, 19.947, 5.71], [2.125, 27.85, 5.71], [0.0, 1.969, 5.732], [0.0, 9.873, 5.732], [0.0, 17.776, 5.732], [0.0, 25.679, 5.732], [0.001, 5.746, 5.711], [0.001, 13.65, 5.711], [0.001, 21.553, 5.711], [0.001, 29.456, 5.711], [2.124, 2.104, 5.5], [2.124, 10.008, 5.5], [2.124, 17.911, 5.5], [2.124, 25.814, 5.5], [0.001, 31.491, 5.5], [0.001, 7.781, 5.5], [0.001, 15.684, 5.5], [0.001, 23.587, 5.5], [0.0, 3.841, 7.729], [0.0, 11.745, 7.729], [0.0, 19.648, 7.729], [0.0, 27.552, 7.729], [0.0, 0.11, 7.729], [0.0, 8.014, 7.729], [0.0, 15.917, 7.729], [0.0, 23.82, 7.729], [2.124, 6.038, 7.729], [2.124, 13.941, 7.729], [2.124, 21.845, 7.729], [2.124, 29.748, 7.729], [2.124, 1.866, 7.729], [2.124, 9.769, 7.729], [2.124, 17.672, 7.729], [2.124, 25.576, 7.729], [0.0, 5.928, 7.729], [0.0, 13.831, 7.729], [0.0, 21.734, 7.729], [0.0, 29.638, 7.729], [2.124, 3.952, 7.729], [2.124, 11.855, 7.729], [2.124, 19.758, 7.729], [2.124, 27.662, 7.729], [2.113, 7.683, 9.925], [2.104, 15.631, 9.856], [2.142, 23.483, 9.836], [2.125, 31.386, 9.837], [2.113, 4.008, 9.98], [2.108, 11.942, 9.988], [2.15, 19.829, 9.96], [2.136, 27.714, 9.942], [-0.006, 2.14, 9.892], [-0.009, 10.098, 9.892], [0.018, 18.022, 9.873], [0.017, 25.873, 9.902], [-0.011, 5.812, 9.981], [-0.023, 13.804, 9.95], [0.025, 21.635, 9.939], [0.012, 29.52, 9.934], [2.116, 1.881, 9.85], [2.116, 9.8, 9.855], [2.15, 17.73, 9.839], [2.141, 25.592, 9.826], [-0.005, 0.027, 9.915], [-0.014, 7.967, 9.86], [-0.036, 15.917, 9.855], [0.012, 23.757, 9.93], [-0.026, 3.743, 11.979], [-0.019, 11.815, 11.952], [0.062, 19.852, 11.956], [0.026, 27.689, 11.959], [-0.0, 0.272, 12.021], [-0.016, 7.886, 11.898], [0.035, 15.982, 11.907], [0.044, 24.048, 12.038], [2.096, 6.036, 11.968], [2.049, 14.032, 11.956], [2.158, 21.773, 11.923], [2.126, 29.705, 11.902], [2.111, 1.9, 11.879], [2.115, 9.932, 11.877], [2.11, 17.634, 11.921], [2.136, 25.664, 11.844], [-0.034, 5.863, 12.097], [-0.109, 13.921, 12.06], [0.03, 21.962, 12.01], [0.003, 29.797, 12.012], [2.094, 3.926, 12.107], [2.106, 11.956, 12.092], [2.205, 19.685, 12.094], [2.156, 27.645, 12.11], [5.413, 13.534, 14.883], [8.498, 9.768, 13.857], [6.25, 38.498, 14.632], [4.819, 20.462, 14.786], [7.264, 16.957, 14.445], [4.361, 27.784, 14.789], [6.497, 24.065, 14.097], [4.157, 35.043, 14.782], [6.374, 31.607, 14.078], [7.474, 12.425, 16.47], [6.492, 9.576, 15.982], [4.118, 37.432, 16.267], [7.002, 19.291, 16.287], [5.224, 15.997, 16.252], [6.508, 26.403, 16.096], [4.562, 23.007, 16.028], [6.278, 33.714, 16.145], [4.337, 30.318, 16.021], [7.242, 15.027, 18.74], [5.354, 11.514, 18.74], [3.466, 8.001, 18.74], [6.77, 22.052, 18.74], [4.882, 18.539, 18.74], [6.298, 29.077, 18.74], [4.41, 25.564, 18.74], [5.826, 36.102, 18.74], [3.938, 32.59, 18.74], [5.197, 13.856, 20.25], [7.557, 10.343, 20.25], [5.669, 38.444, 20.25], [4.725, 20.881, 20.25], [7.085, 17.368, 20.25], [4.253, 27.906, 20.25], [6.613, 24.394, 20.25], [3.781, 34.931, 20.25], [6.141, 31.419, 20.25], [7.4, 12.685, 22.521], [5.512, 9.172, 22.521], [3.624, 37.273, 22.521], [6.928, 19.71, 22.521], [5.04, 16.198, 22.521], [6.456, 26.735, 22.521], [4.568, 23.223, 22.521], [5.984, 33.761, 22.521], [4.096, 30.248, 22.521], [7.242, 15.027, 24.032], [5.354, 11.514, 24.032], [3.466, 8.001, 24.032], [6.77, 22.052, 24.032], [4.882, 18.539, 24.032], [6.298, 29.077, 24.032], [4.41, 25.564, 24.032], [5.826, 36.102, 24.032], [3.938, 32.59, 24.032]]}, "structure_relaxed_by_DFT": {"cell_angstrom": [[4.248, 0.0, 0.0], [0.0, 31.614, 0.0], [0.0, 0.0, 29.532]], "elements": ["Mo", "Mo", "Mo", "Mo", "Mo", "Mo", "Mo", "Mo", "Mo", "Mo", "Mo", "Mo", "Mo", "Mo", "Mo", "Mo", "N", "N", "N", "N", "N", "N", "N", "N", "Mo", "Mo", "Mo", "Mo", "Mo", "Mo", "Mo", "Mo", "Mo", "Mo", "Mo", "Mo", "Mo", "Mo", "Mo", "Mo", "N", "N", "N", "N", "N", "N", "N", "N", "Mo", "Mo", "Mo", "Mo", "Mo", "Mo", "Mo", "Mo", "Mo", "Mo", "Mo", "Mo", "Mo", "Mo", "Mo", "Mo", "N", "N", "N", "N", "N", "N", "N", "N", "Mo", "Mo", "Mo", "Mo", "Mo", "Mo", "Mo", "Mo", "Mo", "Mo", "Mo", "Mo", "Mo", "Mo", "Mo", "Mo", "N", "N", "N", "N", "N", "N", "N", "N", "Sb", "Sb", "Sb", "Sb", "Sb", "Sb", "Sb", "Sb", "Sb", "Sb", "Sb", "Sb", "Sb", "Sb", "Sb", "Sb", "Sb", "Sb", "Sb", "Sb", "Sb", "Sb", "Sb", "Sb", "Sb", "Sb", "Sb", "Sb", "Sb", "Sb", "Sb", "Sb", "Sb", "Sb", "Sb", "Sb", "Sb", "Sb", "Sb", "Sb", "Sb", "Sb", "Sb", "Sb", "Sb", "Sb", "Sb", "Sb", "Sb", "Sb", "Sb", "Sb", "Sb", "Sb"], "positions_angstrom": [[2.125, 7.918, 5.732], [2.125, 15.821, 5.732], [2.125, 23.725, 5.732], [2.125, 0.014, 5.732], [2.125, 4.14, 5.71], [2.125, 12.043, 5.71], [2.125, 19.947, 5.71], [2.125, 27.85, 5.71], [0.0, 1.969, 5.732], [0.0, 9.873, 5.732], [0.0, 17.776, 5.732], [0.0, 25.679, 5.732], [0.001, 5.746, 5.711], [0.001, 13.65, 5.711], [0.001, 21.553, 5.711], [0.001, 29.456, 5.711], [2.124, 2.104, 5.5], [2.124, 10.008, 5.5], [2.124, 17.911, 5.5], [2.124, 25.814, 5.5], [0.001, 31.491, 5.5], [0.001, 7.781, 5.5], [0.001, 15.684, 5.5], [0.001, 23.587, 5.5], [0.0, 3.841, 7.729], [0.0, 11.745, 7.729], [0.0, 19.648, 7.729], [0.0, 27.552, 7.729], [0.0, 0.11, 7.729], [0.0, 8.014, 7.729], [0.0, 15.917, 7.729], [0.0, 23.82, 7.729], [2.124, 6.038, 7.729], [2.124, 13.941, 7.729], [2.124, 21.845, 7.729], [2.124, 29.748, 7.729], [2.124, 1.866, 7.729], [2.124, 9.769, 7.729], [2.124, 17.672, 7.729], [2.124, 25.576, 7.729], [0.0, 5.928, 7.729], [0.0, 13.831, 7.729], [0.0, 21.734, 7.729], [0.0, 29.638, 7.729], [2.124, 3.952, 7.729], [2.124, 11.855, 7.729], [2.124, 19.758, 7.729], [2.124, 27.662, 7.729], [2.116, 7.722, 9.901], [2.115, 15.658, 9.876], [2.135, 23.502, 9.861], [2.125, 31.406, 9.826], [2.113, 4.006, 9.943], [2.102, 11.968, 9.941], [2.143, 19.847, 9.942], [2.136, 27.713, 9.93], [-0.006, 2.117, 9.883], [-0.01, 10.075, 9.874], [0.013, 17.998, 9.862], [0.009, 25.846, 9.894], [-0.006, 5.828, 9.947], [-0.009, 13.798, 9.931], [0.014, 21.623, 9.939], [0.003, 29.519, 9.923], [2.117, 1.898, 9.884], [2.113, 9.853, 9.877], [2.144, 17.768, 9.858], [2.135, 25.609, 9.877], [0.002, 0.008, 9.906], [-0.01, 7.951, 9.875], [-0.009, 15.893, 9.894], [0.008, 23.724, 9.921], [-0.02, 3.796, 11.963], [-0.015, 11.771, 11.93], [0.042, 19.774, 11.954], [0.019, 27.668, 11.961], [0.001, 0.238, 12.006], [-0.006, 7.934, 11.905], [0.017, 15.949, 11.907], [0.036, 23.937, 12.0], [2.103, 6.011, 11.958], [2.073, 13.936, 11.965], [2.142, 21.782, 11.922], [2.13, 29.721, 11.872], [2.121, 1.862, 11.892], [2.122, 9.788, 11.902], [2.14, 17.569, 11.97], [2.14, 25.636, 11.884], [-0.027, 5.885, 12.048], [-0.08, 13.877, 12.036], [0.001, 21.864, 11.978], [0.004, 29.761, 11.962], [2.098, 3.906, 12.063], [2.115, 11.855, 12.005], [2.177, 19.654, 12.043], [2.145, 27.642, 12.096], [5.417, 13.514, 14.782], [8.494, 9.811, 13.91], [6.181, 38.494, 14.6], [4.864, 20.547, 14.755], [7.115, 17.062, 14.536], [4.381, 27.798, 14.816], [6.47, 23.857, 14.027], [4.131, 34.985, 14.725], [6.364, 31.517, 14.037], [7.45, 12.418, 16.417], [6.424, 9.545, 16.033], [4.063, 37.382, 16.231], [7.019, 19.392, 16.298], [5.08, 15.957, 16.194], [6.529, 26.29, 15.984], [4.588, 23.003, 16.168], [6.253, 33.61, 16.072], [4.313, 30.253, 16.236], [7.233, 15.026, 18.644], [5.345, 11.513, 18.644], [3.458, 8.001, 18.644], [6.761, 22.051, 18.644], [4.873, 18.539, 18.644], [6.289, 29.076, 18.644], [4.402, 25.564, 18.644], [5.817, 36.102, 18.644], [3.93, 32.589, 18.644], [5.188, 13.855, 20.154], [7.548, 10.342, 20.154], [5.66, 38.443, 20.154], [4.716, 20.88, 20.154], [7.076, 17.368, 20.154], [4.244, 27.906, 20.154], [6.604, 24.393, 20.154], [3.772, 34.931, 20.154], [6.132, 31.418, 20.154], [7.391, 12.684, 22.425], [5.503, 9.172, 22.425], [3.615, 37.273, 22.425], [6.919, 19.71, 22.425], [5.031, 16.197, 22.425], [6.447, 26.735, 22.425], [4.559, 23.222, 22.425], [5.975, 33.76, 22.425], [4.087, 30.247, 22.425], [7.233, 15.026, 23.935], [5.345, 11.513, 23.935], [3.458, 8.001, 23.935], [6.761, 22.051, 23.935], [4.873, 18.539, 23.935], [6.289, 29.076, 23.935], [4.402, 25.564, 23.935], [5.817, 36.102, 23.935], [3.93, 32.589, 23.935]]}, "work_of_adhesion_is_capped": "The calculated work to part is larger than the metal's own work of cohesion, so the work of adhesion is the latter. The work to part is the interface's, and a margin of under about 0.1 J/m² doesn't settle which would break first.", "run_times": ["search of a film's placings with PET-MAD (150 atoms): 179 s on 16 vCPUs (AMD EPYC).", "r²SCAN+rVV10 relaxation of a slab, 5 runs (54 to 150 atoms): 190 to 1,233 s each on 16 vCPUs (AMD EPYC, Intel Xeon)."]}